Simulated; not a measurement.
{"formula": "Nb6CP2", "space_group": "P2_1/c", "property": "orbital make-up of the electronic states", "method": {"name": "r²SCAN, with Löwdin's projections of the states", "program": "our DFT code", "known_error": "In our tests on 61 crystals, our DFT code and VASP agreed within 0.05 eV on a centre and 1 point on a share nine times in ten, but another choice of orbitals often changes a share by 10 to 60% of itself, and typically moves a centre by 0.1 eV, or by 0.3 for an early metal's d and 0.7 for a metal's p."}, "notes": ["Our DFT code projects the states on free atoms' orbitals, made orthogonal by Löwdin's method, and our own script averages over energy, so counts and shares are approximate.", "A shell's centre is the mean energy of the middle 80% of its filled states, over all its element's atoms, and its marks are the means around their 10% and 90% points. Its count includes its share of the bonds, so a formally empty shell has one too.", "Energies are from the Fermi level, and states are counted down to −17 eV. A shell may have gaps between its marks, so its centre is a mean and needn't be a level. Weight in a distant band can pull a mark far out, and the centre too.", "Densities of states are of both spins, and are converged to about 5%, except beside narrow peaks and in dips. Those at the Fermi level are averaged over about 0.1 eV, so beside a steep edge they take in its tail.", "The rest of the states lies in shells that aren't named, such as most elements' outer s, or in no orbital, as between the atoms. Most metals' empty p shells aren't projected on, so their neighbours' counts and shares take in part of that weight."], "values": {"filled_shells": {"Nb 4d": {"electrons_per_atom": 4.2, "centre_eV": -2.77, "lower_mark_eV": -6.9, "upper_mark_eV": -0.6}, "C 2p": {"electrons_per_atom": 3.1, "centre_eV": -4.56, "lower_mark_eV": -6.1, "upper_mark_eV": -2.4}, "P 3p": {"electrons_per_atom": 3.5, "centre_eV": -5.06, "lower_mark_eV": -6.4, "upper_mark_eV": -3.1}}, "states_at_the_fermi_level_per_eV_per_atom": 0.52, "mean_states_per_eV_per_atom_in_ranges_from_the_fermi_level": {"−1.5 to 0 eV": 0.55, "−0.3 to 0 eV": 0.56, "0 to 0.3 eV": 0.48, "0 to 1.5 eV": 0.7}, "shares_at_the_fermi_level_percent": {"Nb 4d": 88, "P 3p": 3, "C 2p": 2, "the rest": 7}, "states_at_the_fermi_level_per_eV_per_atom_of_its_element": {"Nb 4d": 0.69, "C 2p": 0.1, "P 3p": 0.064}}, "structure": {"cell": {"a": 5.487, "b": 6.336, "c": 9.614, "beta": 124.07}, "sites": [["Nb", "4e", 0.1175, 0.0245, 0.2572], ["Nb", "4e", 0.2087, 0.6895, 0.0562], ["Nb", "4e", 0.3916, 0.1745, 0.0531], ["C", "2a", 0, 0, 0], ["P", "4e", 0.3136, 0.1173, 0.7511]], "relaxed_in": "r²SCAN", "starting_structure": "a calculated one from the Alexandria database"}, "ground_state": {"method": "r²SCAN", "program": "our DFT code", "energy_above_hull_meV_per_atom": 80, "magnetic_order": "none"}, "notes_on_the_results": {"notes": ["Within 1.5 eV of the Fermi level the density of states, per eV and atom and averaged over about 0.1 eV, is highest (0.85) at +1.40 eV. Within 1.5 eV of the Fermi level it is lowest (0.39) at −0.45 eV."]}, "run_times": {"this_property": ["Our DFT code, r²SCAN single point with density of states (18 atoms, 210 k-points, 1,188-point k-mesh for the density of states): 2.2 min on 16 vCPUs (Intel Xeon)."]}}